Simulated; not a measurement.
{"formula": "Ta4NbGe3", "space_group": "I4/mcm", "property": "electric field gradients and quadrupole couplings", "method": {"name": "r²SCAN", "program": "dft", "known_error": "In our tests on 74 crystals, 83 quadrupole couplings of various elements lay typically 10% from the measured ones, and within 25% four times in five, though small ones can be far off."}, "notes": ["The gradients are for atoms at rest. Vzz is the tensor's principal value of largest size. A coupling is the size of eQVzz/h, for the isotope's tabulated quadrupole moment Q (Stone, IAEA, INDC(NDS)-0833, 2021). A site's number counts its element's sites in the structure's order.", "Spin–orbit coupling is left out, which can move the gradients at and beside Ta. In our tests it moved some heavy elements' by next to nothing, and Bi's in Bi₂Se₃ by over half."], "caution": "Some of these results are doubtful; see the notes after them.", "structure": {"cell": {"a": 10.131, "c": 5.138}, "sites": [["Ta", "16k", 0.0747, 0.2225, 0], ["Nb", "4b", 0, 0.5, 0.25], ["Ge", "4a", 0, 0, 0.25], ["Ge", "8h", 0.1668, 0.6668, 0]], "relaxed_in": "r²SCAN", "starting_structure": "a calculated one, made by putting other elements into a structure from the Materials Project or the Crystallography Open Database and relaxing it with the learned potential PET-OMat"}, "values": {"sites": {"Ta": {"Vzz_1e21_V_per_m2": -5.42, "asymmetry": 0.07, "isotope": "181Ta", "quadrupole_coupling_size_MHz": 416, "highest_NQR_line_MHz": 89.0}, "Nb": {"Vzz_1e21_V_per_m2": -2.81, "asymmetry": 0.0, "Vzz_axis": "along c (towards a neighbouring Nb)", "isotope": "93Nb", "quadrupole_coupling_size_MHz": 21.7, "highest_NQR_line_MHz": 3.62}, "Ge1": {"Vzz_1e21_V_per_m2": 10.3, "asymmetry": 0.0, "isotope": "73Ge", "quadrupole_coupling_size_MHz": 48.8, "highest_NQR_line_MHz": 8.13}, "Ge2": {"Vzz_1e21_V_per_m2": 9.52, "asymmetry": 0.45, "isotope": "73Ge", "quadrupole_coupling_size_MHz": 45.1, "highest_NQR_line_MHz": 7.4}}}, "ground_state": {"method": "r²SCAN", "program": "dft", "energy_above_hull_meV_per_atom": 29, "magnetic_order": "none"}, "notes_on_the_results": {"notes": ["By Löwdin's projections, Nb's d orbitals hold 4.39 electrons, and dxy + dx²−y² − (dxz + dyz)/2 − dz² is −0.20, with z along the axis of Vzz. These counts move charge from anions to cations, so they compare only between sites with like neighbours, and to about 0.03 electron. A positive imbalance makes Vzz more positive, but uneven p orbitals, which aren't counted, often outweigh it.", "At Ta, Ge1 and Ge2, a coarser mesh of k-points may change the gradient by up to a quarter, or by 0.04 × 10²¹ V/m² where it is small."]}, "run_times": {"this_property": ["r²SCAN single point with electric field gradients (16 atoms, 1,029 k-points): 25 s on 16 vCPUs (AMD EPYC).", "r²SCAN single point with electric field gradients (16 atoms, 360 k-points): 29 s on 4 vCPUs (AMD EPYC).", "r²SCAN single point (16 atoms, 360 k-points): 46 s on 4 vCPUs (AMD EPYC).", "Together these used 12 vCPU-minutes."]}}